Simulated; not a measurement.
{"formula": "EuHBr", "space_group": "P4/nmm", "property": "magnetocrystalline anisotropy and orbital moments", "method": {"name": "r²SCAN with spin–orbit coupling, in the projected form, by second variation, and then self-consistently", "program": "dft", "known_error": "On insulators of Gd and Eu in our tests, the results that passed our checks missed the measured anisotropy by up to 0.4 meV for each such atom. r²SCAN has no unique form for spins that can tilt. On 60 random magnets with small cells, in the DFT code but with older PAW data and coarser k-meshes, the spin–orbit part in its multicollinear form, which we trust less, differed from the projected form's by a median of 21%, and had the other sign for 6."}, "notes": ["These values belong to the calculated collinear order, which may well not be the real one, and another order would have others.", "The anisotropy field is 2K/M, the magnetic hardness is √(K/μ₀M²), and the bound on the energy product is for a coercivity as large as that field.", "A half-filled f shell has next to no orbital moment, so its own anisotropy is small. In our tests on gadolinium and on compounds of it and of europium, the results that passed our checks missed the measured anisotropy by up to 0.4 meV for each such atom in insulators, in r²SCAN, and by up to 1.8 in metals, in PBEsol. Semilocal functionals put europium's filled f levels too high, so where they come near the Fermi level the miss can be larger. In our tests on its compounds they mostly came so near that no result passed them.", "The anisotropy is for 0 K, and includes the dipolar energy. We haven't tested the orbital moments against measurements.", "The remaining notes are on the crystal's structure and ground state.", "r²SCAN can make the volume of a compound of divalent Eu 5% too small.", "r²SCAN puts europium's filled 4f states too high, so the real gap may be much wider than r²SCAN's.", "r²SCAN can choose the wrong magnetic order, or give one to a crystal that really has none."], "structure": {"origin_choice": 2, "cell": {"a": 4.138, "c": 7.271}, "sites": [["Eu", "2c", 0.25, 0.25, 0.1841], ["H", "2a", 0.75, 0.25, 0], ["Br", "2c", 0.25, 0.25, 0.6541]], "relaxed_in": "r²SCAN", "starting_structure": "a calculated one from the Open Quantum Materials Database"}, "values": {"anisotropy_constant_MJ_per_m3": 1.4, "anisotropy_energy_meV_per_magnetic_atom": 0.54, "easy_axis": "c", "direction_is_clear_of_the_known_error": true, "anisotropy_field_T": 2.7, "magnetic_hardness_parameter": 1.01, "bound_on_the_energy_product_kJ_per_m3": 341, "spin_magnetisation_T": 1.31, "orbital_moments_μB": {"spins along c": {"Eu": -0.031}, "spins along a": {"Eu": -0.021}}}, "ground_state": {"method": "r²SCAN", "program": "dft", "energy_above_hull_meV_per_atom": 0, "magnetic_order": "ferromagnetic"}, "notes_on_the_results": {"notes": ["Spin–orbit coupling is added to the collinear state by second variation, and then self-consistently. In r²SCAN the spin moments within atomic spheres are Eu 6.73 μB. Without spin–orbit coupling, and on a rough k-mesh, the gap is about 0.7 eV. With the coupling, the narrowest in the self-consistent runs is 0.44 eV.", "The easy axis is c. Spins at right angles to it, along a, cost 0.54 meV per magnetic atom more, so K = 1.40 MJ/m³.", "In meV per magnetic atom, the energy along a less that along c is made of +0.56 from spin–orbit coupling in second variation, +0.03 from making it self-consistent and −0.05 from the dipolar fields between the atoms (without a sample's shape). Half the change in each element's spin–orbit energy is Eu +0.59, H +0.00, Br −0.02. That splits what two elements cause together equally between them, and would add up to the first part if second order were exact.", "Orbital moments are means over a site's atoms, projected on orthogonalised (Löwdin) atomic orbitals, in second variation, and positive where parallel to the atom's spin.", "The dipolar part is summed over the spin density of the run without spin–orbit coupling. It leaves out each atom's field on itself, taking an atom to be all the points that lie nearest to it. With touching spheres as the atoms, it would be −0.04 meV per magnetic atom, in place of −0.05.", "In its projected form, r²SCAN sees the spin density only along the direction that is being tested, so a tilt of the spins away from that direction has no exchange field.", "The finest k-mesh has 1,024 points, with a smearing of 0.05 eV. The directions are compared by their free energies at that smearing. The PAW data and the cutoff, of 561 eV, are the defaults of the DFT code."]}, "run_times": {"this_property": ["r²SCAN single point (6 atoms, 128 k-points, spin-polarised): 11 s on 8 vCPUs (Intel Xeon).", "NumPy and SciPy, dipolar sum over the spin density: 4 s on 8 vCPUs (Intel Xeon).", "r²SCAN single point with force-theorem magnetic anisotropy, continued from the converged state, 2 runs (6 atoms, 128 k-points, spin-polarised): 28 s and 62 s (1,024-point k-mesh for the non-self-consistent bands) on 8 vCPUs (Intel Xeon).", "r²SCAN+SOC single point, 2 runs (6 atoms, 1,024 k-points, non-collinear): 68 s to 1.8 min each on 8 vCPUs (Intel Xeon).", "Together these used 37 vCPU-minutes."]}}